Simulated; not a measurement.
{"formula": "Y2AgSb4", "space_group": "P-4m2", "property": "orbital make-up of the electronic states", "method": {"name": "r²SCAN+rVV10, with Löwdin's projections of the states", "program": "our DFT code", "known_error": "In our tests on 61 crystals, our DFT code and VASP agreed within 0.05 eV on a centre and 1 point on a share nine times in ten, but another choice of orbitals often changes a share by 10 to 60% of itself, and typically moves a centre by 0.1 eV, or by 0.3 for an early metal's d and 0.7 for a metal's p."}, "notes": ["Our DFT code projects the states on free atoms' orbitals, made orthogonal by Löwdin's method, and our own script averages over energy, so counts and shares are approximate.", "A shell's centre is the mean energy of the middle 80% of its filled states, over all its element's atoms, and its marks are the means around their 10% and 90% points. Its count includes its share of the bonds, so a formally empty shell has one too.", "Energies are from the Fermi level, and states are counted down to −12 eV, or −17 for Y 4d, Sb 5s and Sb 5p. A shell may have gaps between its marks, so its centre is a mean and needn't be a level. Weight in a distant band can pull a mark far out, and the centre too.", "Densities of states are of both spins, and are converged to about 5%, except beside narrow peaks and in dips. Those at the Fermi level are averaged over about 0.1 eV, so beside a steep edge they take in its tail.", "The rest of the states lies in shells that aren't named, such as most elements' outer s, or in no orbital, as between the atoms. Most metals' empty p shells aren't projected on, so their neighbours' counts and shares take in part of that weight.", "The d shell of Y is wide enough to take in part of the neighbours' states, so its weight in the filled states and at the Fermi level can be too high.", "These states are calculated without spin–orbit coupling, which would split Sb 5p."], "structure": {"cell": {"a": 4.336, "c": 9.798}, "sites": [["Y", "2g", 0, 0.5, 0.2474], ["Ag", "1a", 0, 0, 0], ["Sb", "1c", 0.5, 0.5, 0.5], ["Sb", "1d", 0, 0, 0.5], ["Sb", "2g", 0, 0.5, 0.8368]], "relaxed_in": "r²SCAN+rVV10", "starting_structure": "a calculated one from the Alexandria database"}, "values": {"filled_shells": {"Y 4d": {"electrons_per_atom": 2.2, "centre_eV": -2.46, "lower_mark_eV": null, "upper_mark_eV": -0.5}, "Ag 4d": {"electrons_per_atom": 9.7, "centre_eV": -5.36, "lower_mark_eV": -5.8, "upper_mark_eV": -4.2}, "Sb 5s": {"electrons_per_atom": 1.6, "centre_eV": -9.24, "lower_mark_eV": -11.1, "upper_mark_eV": -4.7}, "Sb 5p": {"electrons_per_atom": 3.6, "centre_eV": -2.63, "lower_mark_eV": -5.9, "upper_mark_eV": -0.6}}, "states_at_the_fermi_level_per_eV_per_atom": 0.4, "mean_states_per_eV_per_atom_in_ranges_from_the_fermi_level": {"−1.5 to 0 eV": 0.6, "−0.3 to 0 eV": 0.43, "0 to 0.3 eV": 0.34, "0 to 1.5 eV": 0.25}, "shares_at_the_fermi_level_percent": {"Sb 5p": 66, "Y 4d": 22, "Sb 5s": 4, "Ag 4d": 3, "the rest": 5}, "states_at_the_fermi_level_per_eV_per_atom_of_its_element": {"Y 4d": 0.3, "Ag 4d": 0.09, "Sb 5s": 0.031, "Sb 5p": 0.46}}, "ground_state": {"method": "r²SCAN+rVV10", "program": "our DFT code", "energy_above_hull_meV_per_atom": 79, "magnetic_order": "none"}, "notes_on_the_results": {"notes": ["Part of Y 4d lies far down, among the s bands, which pull its lower mark down to −8.1 eV, so that isn't given as a value.", "Within 1.5 eV of the Fermi level the density of states, per eV and atom and averaged over about 0.1 eV, is highest (0.89) at −1.45 eV. Within 1.5 eV of the Fermi level it is lowest (0.14) at +0.90 eV."]}, "run_times": {"this_property": ["Our DFT code, r²SCAN+rVV10 single point with density of states (7 atoms, 256 k-points, 1,575-point k-mesh for the density of states): 26 s on 16 vCPUs (AMD EPYC)."]}}